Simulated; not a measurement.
{"formula": "Tl2O3", "space_group": "Ia-3", "property": "relaxed structure and ground state", "method": {"name": "vdW-DF2", "program": "VASP 6.6.1", "in_general": "The crystal is relaxed with density functional theory in VASP, a plane-wave PAW code, using vdW-DF2, a nonlocal van der Waals functional, with spin. DFT starts from a learned potential's guess (PET-MAD or PET-OMat) where that lies near the starting structure, and from the starting structure too where the guess goes far. A few collinear magnetic orders are tried wherever a moment survives, and the relaxation keeps the starting symmetry unless such an order lowers it. All this is at 0 K, for perfectly ordered crystals, without zero-point energy, spin–orbit coupling or a Hubbard U. VASP gives the energies, forces and stresses, and our own optimiser moves the atoms and the cell, with the stress corrected for the finite cutoff."}, "values": {"volume_Å3_per_atom": 16.71, "density_g_per_cm3": 9.08, "formation_energy_eV_per_atom": -0.763, "band_gap_eV": 0.0, "magnetic_order": "none"}, "structure": {"cell": {"a": 11.016}, "sites": [["Tl", "8a", 0, 0, 0], ["Tl", "24d", 0.2809, 0, 0.25], ["O", "48e", 0.0965, 0.1383, 0.6327]], "relaxed_in": "vdW-DF2", "starting_structure": "a measured one from the Crystallography Open Database", "before_relaxation": {"space_group": "Ia-3", "cell": {"a": 10.536}, "sites": [["Tl", "8a", 0, 0, 0], ["Tl", "24d", 0.2843, 0, 0.25], ["O", "48e", 0.1069, 0.1482, 0.6397]]}}, "measured": ["Measured at an unlisted temperature: a = 10.536 Å (Berastegui et al., Solid State Sciences 6, 433, 2004; COD 1535188). The relaxed volume is 14.3% larger. In the measured cell, the relaxed fractional coordinates put every atom within 0.17 Å of its measured place. One Tl atom's 6 nearest O in the measured crystal lie at a mean of 2.42 Å, and in the relaxed one the same atoms lie at a mean of 2.36 Å. Either the calculation or the measurement may be at fault, since published coordinates are often much less sure than the cell."], "notes_on_the_results": {"notes": ["Relaxed Tl₂O₃: space group Ia-3, 40 atoms in the primitive cell, 16.71 Å³ per atom, 9.08 g/cm³", "Neighbours: Tl1 has 6 O at 2.36 Å [TlO₆ octahedron, angles 80 to 100°]. Tl2 has 6 O (2 at 2.30 and 4 at 2.41 Å). O has 4 Tl (1 at 2.30, 1 at 2.36 and 2 at 2.41 Å). The shortest Tl–Tl distance is 3.66 Å.", "DFT ends in this structure both from the starting structure and from a learned potential's guess.", "Formation energy: −0.763 eV per atom, from hcp Tl (space group P6_3/mmc) and O₂ molecules.", "Magnetism: no moments survive from a start with parallel spins.", "Band gap (vdW-DF2): none, or under 0.05 eV, as the valence and conduction bands touch or nearly do. The density of states at the Fermi level, averaged over about 0.1 eV, is 0.12 per eV per atom."]}, "run_times": {"this_calculation": ["The learned potential PET-MAD, first guess at the structure, which DFT may not use (40 atoms): 13 s on 4 vCPUs (Intel Xeon).", "VASP, vdW-DF2 single point, 3 runs (40 atoms): from 3.1 min (2×2×2 k-mesh, spin-polarised, light settings) to 6.7 min (5×5×5 k-mesh) on 32 vCPUs (AMD EPYC), summing to 14 min.", "The learned potential PET-OMat, finite-difference Hessian to precondition DFT's relaxation, 2 runs (40 atoms): 8 to 10 s each on 4 vCPUs (AMD EPYC).", "VASP, vdW-DF2 relaxation, 2 runs (40 atoms): 12 min (3×3×3 k-mesh, 6 steps) and 21 min (32 k-points, 4 steps) on 32 vCPUs.", "VASP, vdW-DF2 single point with band energies (40 atoms, 4×4×4 k-mesh, bands at 21 k-points): 8.0 min on 32 vCPUs (AMD EPYC).", "Together these used 29 vCPU-hours."]}}